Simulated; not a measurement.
{"formula": "NbAs", "space_group": "P6_3/mmc", "property": "Bader charges", "method": {"name": "r²SCAN, with Bader's analysis of the density", "program": "our DFT code", "known_error": "In our tests on over 100 crystals, our DFT code's and VASP's mean charges of an element differed by 0.01 e in the median, and by about 0.3 e at most, in perchlorates, where our DFT code's match a calculation with all the electrons."}, "notes": ["A Bader charge is not an oxidation state: in a salt it's usually smaller, and in an alloy it also counts how the atoms share the space.", "Our own script averages the atoms' charges, and gives any maximum of the density on a bond between two like atoms of a non-metal or metalloid to those atoms.", "Electrons between the atoms, as in an electride, count as an atom's unless the density has a maximum there."], "structure": {"cell": {"a": 3.412, "c": 6.974}, "sites": [["Nb", "2a", 0, 0, 0], ["As", "2c", "1/3", "2/3", 0.25]], "relaxed_in": "r²SCAN", "starting_structure": "a calculated one from the Alexandria database"}, "values": {"mean_charges_e": {"Nb": 1.18, "As": -1.18}, "mean_basin_volumes_Å3": {"Nb": 14.7, "As": 20.5}}, "ground_state": {"method": "r²SCAN", "program": "our DFT code", "energy_above_hull_meV_per_atom": 77, "magnetic_order": "none"}, "notes_on_the_results": {"notes": ["The remaining notes are on the crystal's structure and ground state.", "The crystal lies 77 meV per atom above another structure of this formula, a measured one (COD 1537320) in space group I4_1md."]}, "run_times": {"this_property": ["Our DFT code, r²SCAN single point with Bader charges (4 atoms, 3,610 k-points): 15 s on 4 vCPUs (AMD EPYC)."]}}